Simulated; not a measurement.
{"formula": "MnGaB", "space_group": "Cmmm", "property": "shifts of the vibrations at Γ with pressure", "method": {"name": "harmonic modes at Γ, from force constants by displacements in r²SCAN, in cells with 2% less and more volume, with the shape and atoms relaxed, in the same magnetic order", "program": "The DFT code, with our own scripts for the modes and their slopes", "known_error": "In our only test on a metal, Sb, the slope was nearly twice the measured one, while in 14 insulators without moments, half of 62 measured slopes, all under 10 cm⁻¹ per GPa, were met within 0.4."}, "notes": ["A Grüneisen parameter is −d ln ν/d ln V, and a slope is that times the frequency over the bulk modulus, both at zero pressure and 0 K.", "In our tests, two codes' Grüneisen parameters differed by up to 0.15 for lines above 170 cm⁻¹, and mostly by up to 0.4 for those from 90 to 150, and none under 90 was compared. For a line near 90 cm⁻¹ that pressure softens fast, they were −5.9 and −4.4.", "In our tests on 20 non-magnetic metals in r²SCAN, 1.5 times the k-points along each axis changed the highest line's Grüneisen parameter by 3% or less in 18, and by 10 and 14% in the other two.", "The k-points can move a metal's low modes far: in our tests a denser mesh raised one by half in one metal, and made a large imaginary one real in another.", "The remaining notes are on the crystal's structure and ground state.", "r²SCAN can give a metal moments that are too large, or that the real one lacks, and can choose the wrong order."], "caution": "Some of these results are doubtful; see the notes after them.", "structure": {"cell": {"a": 2.922, "b": 16.397, "c": 2.922}, "sites": [["Mn", "4i", 0, 0.1788, 0], ["Ga", "4j", 0, 0.4239, 0.5], ["B", "4j", 0, 0.2781, 0.5]], "relaxed_in": "r²SCAN", "starting_structure": "a calculated one from the Alexandria database"}, "values": {"highest_mode_slope_cm-1_per_GPa": 2.9, "highest_mode_gruneisen_parameter": 0.38, "least_gruneisen_parameter_of_modes_from_50_cm-1": null, "modes": [{"frequency_cm-1": 79, "symmetry": "B3g", "allowed_in": "Raman", "gruneisen_parameter": 1.0, "slope_cm-1_per_GPa": 0.7, "kinetic_energy_and_motion": "Ga 98%"}, {"frequency_cm-1": 81, "symmetry": "B1g", "allowed_in": "Raman", "gruneisen_parameter": 0.4, "slope_cm-1_per_GPa": 0.3, "kinetic_energy_and_motion": "Ga 97%"}, {"frequency_cm-1": 129, "symmetry": "B1u", "allowed_in": "infrared", "gruneisen_parameter": 1.9, "slope_cm-1_per_GPa": 2.1, "kinetic_energy_and_motion": "Ga 49%, Mn 43%"}, {"frequency_cm-1": 132, "symmetry": "B3u", "allowed_in": "infrared", "gruneisen_parameter": 1.9, "slope_cm-1_per_GPa": 2.1, "kinetic_energy_and_motion": "Ga 49%, Mn 43%"}, {"frequency_cm-1": 206, "symmetry": "B2u", "allowed_in": "infrared", "gruneisen_parameter": 2.11, "slope_cm-1_per_GPa": 3.6, "kinetic_energy_and_motion": "Ga 48%, Mn 47%"}, {"frequency_cm-1": 224, "symmetry": "Ag", "allowed_in": "Raman", "gruneisen_parameter": 1.58, "slope_cm-1_per_GPa": 3.0, "kinetic_energy_and_motion": "Ga 72%, Mn 28%"}, {"frequency_cm-1": 229, "symmetry": "B1g", "allowed_in": "Raman", "gruneisen_parameter": 1.31, "slope_cm-1_per_GPa": 2.5, "kinetic_energy_and_motion": "Mn 97%"}, {"frequency_cm-1": 234, "symmetry": "B3g", "allowed_in": "Raman", "gruneisen_parameter": 1.47, "slope_cm-1_per_GPa": 2.9, "kinetic_energy_and_motion": "Mn 98%"}, {"frequency_cm-1": 296, "symmetry": "Ag", "allowed_in": "Raman", "gruneisen_parameter": 0.9, "slope_cm-1_per_GPa": 2.2, "kinetic_energy_and_motion": "Mn 71%, Ga 28%"}, {"frequency_cm-1": 431, "symmetry": "B2u", "allowed_in": "infrared", "gruneisen_parameter": 1.42, "slope_cm-1_per_GPa": 5.1, "kinetic_energy_and_motion": "B 87%"}, {"frequency_cm-1": 480, "symmetry": "B3u", "allowed_in": "infrared", "gruneisen_parameter": 1.61, "slope_cm-1_per_GPa": 6.5, "kinetic_energy_and_motion": "B 84%, Mn 16%"}, {"frequency_cm-1": 543, "symmetry": "B3g", "allowed_in": "Raman", "gruneisen_parameter": 0.88, "slope_cm-1_per_GPa": 4.0, "kinetic_energy_and_motion": "B 100%"}, {"frequency_cm-1": 561, "symmetry": "B1u", "allowed_in": "infrared", "gruneisen_parameter": 1.19, "slope_cm-1_per_GPa": 5.6, "kinetic_energy_and_motion": "B 84%, Mn 16%"}, {"frequency_cm-1": 624, "symmetry": "Ag", "allowed_in": "Raman", "gruneisen_parameter": null, "slope_cm-1_per_GPa": null, "kinetic_energy_and_motion": "B 99%; stretches B–B"}, {"frequency_cm-1": 910, "symmetry": "B1g", "allowed_in": "Raman", "gruneisen_parameter": 0.38, "slope_cm-1_per_GPa": 2.9, "kinetic_energy_and_motion": "B 99%; stretches B–B"}], "bulk_modulus_GPa": 120, "percent_change_of_axes_for_1_percent_of_volume": {"a": 0.25, "b": 0.33, "c": 0.42}}, "ground_state": {"method": "r²SCAN", "program": "dft", "energy_above_hull_meV_per_atom": 86, "magnetic_order": "antiferromagnetic"}, "notes_on_the_results": {"notes": ["The line at 624 cm⁻¹ moves too unevenly on the two sides to have a single slope. Squeezing and stretching give Grüneisen parameters of 0.42 and −0.33. Any other figure for such a line is the mean of the two sides', and counts as no value.", "If it's really a metal, free electrons largely hide the infrared lines.", "A separate calculation of its harmonic spectrum, by frozen waves, found no imaginary mode at its own wavevectors.", "The remaining notes are on the crystal's structure and ground state.", "Against the structure on which the magnetic orders were first compared, the lowest one's relaxation strains the crystal by up to 2.1%."]}, "run_times": {"this_property": ["r²SCAN relaxation in a fixed cell, 6 runs (12 atoms, 576 k-points, spin-polarised): from 20 s (2 steps) to 45 s (4 steps) on 16 vCPUs (AMD EPYC), summing to 3.3 min.", "r²SCAN finite-difference Γ-point phonons with their ground state, 3 runs (12 atoms, 576 k-points, spin-polarised): 20 to 43 min each on 16 vCPUs (Intel Xeon), summing to 84 min.", "Together these used 23 vCPU-hours."]}}